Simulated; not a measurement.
{"formula": "RbYS2", "space_group": "R-3m", "property": "self-trapping of a carrier as a small polaron", "of": {"carrier": "electron"}, "method": {"name": "r²SCAN+rVV10 supercell at one k-point, searched from several distortions in PBEsol, with the carrier's self-interaction avoided by taking its energy from an orbital of the distorted, neutral cell and its forces from a run with a twentieth of it", "program": "VASP 6.6.1, with our DFT code for the permittivities", "known_error": "In 34 cases in oxides and halides, of which only three were free holes, it agreed with measurement on whether a carrier traps itself."}, "notes": ["A starting distortion around a single atom was calculated for Y and Rb, and for no other element.", "The remaining notes are on the crystal's structure and ground state.", "The gap in r²SCAN+rVV10 is typically 20 to 30% too narrow, by our tests."], "structure": {"cell": {"a": 4.046, "c": 22.828}, "sites": [["Rb", "3a", 0, 0, 0], ["Y", "3b", 0, 0, 0.5], ["S", "6c", 0, 0, 0.2313]], "relaxed_in": "r²SCAN+rVV10", "starting_structure": "a measured one from the Crystallography Open Database"}, "values": {"trapping_energy_eV": 0.0}, "ground_state": {"method": "r²SCAN+rVV10", "program": "our DFT code", "energy_above_hull_meV_per_atom": 0, "magnetic_order": "none"}, "notes_on_the_results": {"notes": ["The supercell has 48 atoms, and its images lie 11.4 Å apart. In that cell, at one mean-value k-point, away from Γ, VASP relaxed three starting distortions with PBEsol, in which none bound the electron, and then the likeliest of them with r²SCAN+rVV10. In r²SCAN+rVV10, at that k-point, the undistorted cell's lowest empty orbital is 78% on Y, 12% on Rb and 10% on S, counting only what lies within spheres about the atoms, which would miss much of it if it is s-like.", "No self-trapped electron was found. From the likeliest starting structure it spread too far to count as localised in both functionals, even when the forces that it exerts on the atoms were artificially increased. So the trapping energy is given as 0. A large polaron, wider than the cell, isn't ruled out."]}, "run_times": {"this_property": ["Our DFT code, r²SCAN single point, 2 runs (4 atoms): 4 s (100 k-points) and 6 s (392 k-points) on 4 vCPUs (AMD EPYC).", "Our DFT code, r²SCAN single point with band energies, 2 runs (4 atoms, 100 k-points): 4 s (bands at 8 k-points) and 6 s (bands at 68 k-points) on 4 vCPUs (AMD EPYC).", "Our DFT code, r²SCAN DFPT Γ-point phonons, permittivity and Born charges with their ground state (4 atoms, 100 k-points, further k-points of its own for the field's response): 23 s on 4 vCPUs (AMD EPYC)."]}}